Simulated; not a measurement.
{"formula": "NdBi2O4I", "space_group": "P4/mmm", "property": "large polarons", "method": {"name": "r²SCAN, by Fröhlich's model and Feynman's solution of it, from the band masses, the Born charges and the vibrations at Γ", "program": "our DFT code", "known_error": "In our tests on six simple semiconductors and halides, the electrons' coupling lay within 20% of the value that follows from measurements in five (listed by Devreese, arXiv:cond-mat/0004497) and was half of it in CuCl (whose measured phonon we took from memory), and holes, edges of d or f bands and compounds of Pb, Bi or Po weren't tested; none of those tests used our PAW files with 4f in the core."}, "notes": ["Spin–orbit coupling is left out. Where an edge is made of the levels of Bi or I, other than s levels, it can change that carrier's mass severalfold, and the other values change with the mass.", "With 4f held in the core, the band edges are those of the other electrons, and the real crystal may have a 4f level between them.", "Masses are in electron masses, at the polar phonons' energy from each band edge, and α is the Fröhlich coupling. The model leaves out short-range forces, which can trap a carrier whatever its α.", "The remaining notes are on the crystal's structure and ground state.", "Nd is calculated as trivalent, with its 4f electrons held in the core, so their moment and levels are left out. Its PAW file is pslibrary's, regenerated with an added f projector that was set by agreement with VASP.", "The gap in r²SCAN is typically 20 to 30% too narrow, by our tests."], "structure": {"cell": {"a": 3.978, "c": 9.744}, "sites": [["Nd", "1a", 0, 0, 0], ["Bi", "2h", 0.5, 0.5, 0.2587], ["O", "4i", 0, 0.5, 0.1499], ["I", "1b", 0, 0, 0.5]], "relaxed_in": "r²SCAN", "starting_structure": "a measured one from the Crystallography Open Database"}, "values": {"electron_frohlich_coupling": 1.3, "electron_polaron_binding_meV": 52, "electron_polaron_mass_m_e": 0.31, "hole_frohlich_coupling": 3.07, "hole_polaron_binding_meV": 123, "hole_polaron_mass_m_e": null, "mean_longitudinal_polar_phonon_meV": 40}, "ground_state": {"method": "r²SCAN", "program": "our DFT code", "energy_above_hull_meV_per_atom": 0, "magnetic_order_without_4f_moments": "none"}, "notes_on_the_results": {"notes": ["ε∞ is 6.05 and ε₀ is 30.1, and 1/ε∞ − 1/ε₀, as a mean over directions, is 0.131. The longitudinal polar modes that screen most lie between 10 and 63 meV. One mean stands for them only roughly.", "Electrons, at Γ: the conductivity mass is 0.24, and α uses ⟨√m⟩² = 0.25. Summed over the polar modes, α is 1.30, and with a mean phonon of 39 meV the length √(ħ/2mω) is 19.6 Å. The polaron is bound by 52.1 meV, and its mass is 0.31.", "Holes, at X: the conductivity mass is 0.78, and α uses ⟨√m⟩² = 1.4. Summed over the polar modes, α is 3.07, and with a mean phonon of 38 meV the length √(ħ/2mω) is 8.5 Å. The polaron is bound by 123 meV, and its mass is 2.6. With the band's anisotropy, the coupling adds to the polaron's mass, to first order, as α = 5.18 would in a round band. By direction and band, the masses run from about 0.25 to 45 or more, so one mass stands for them only roughly. The band is no ellipsoid, and by a rough estimate its warping could change the polaron's mass by over a fifth. So the polaron's mass counts as no value.", "Each band within 0.12 eV of an edge is calculated out to 0.4 Å⁻¹ from it, and interpolated smoothly between the calculated directions. The conductivity mass is from the carriers' mean squared speed in those bands, by Boltzmann's weights. Their kT is set to two fifths of the phonons' energy, so that a parabolic band's current would be carried at that energy.", "For the coupling and the range of masses, a band is taken as a parabola in each direction, which understates α and the polaron's mass where it flattens further out. Where it doesn't reach the phonons' energy, the parabola is fitted where it comes nearest to that, and is rough. In the coupling, a split-off band counts by its Boltzmann factor at 300 K, or is left out if it's over 0.04 eV away and flat in some direction. A polaron's mass is the conductivity mass times the factor that Feynman's whole solution gives for the ellipsoid that best fits its band."]}, "run_times": {"this_property": ["Our DFT code, r²SCAN DFPT Γ-point phonons, permittivity and Born charges with their ground state (8 atoms, 100 k-points, 400-point k-mesh for the field's response in a reduced basis, 864-point k-mesh for the sum of the electric susceptibility): 2.0 min on 16 vCPUs (AMD EPYC).", "Our DFT code, r²SCAN single point with band energies, 2 runs (8 atoms, 64 k-points): 10 s (bands at 49 k-points) and 12 s (bands at 56 k-points) on 4 vCPUs (AMD EPYC).", "Our DFT code, r²SCAN single point with band energies (8 atoms, 64 k-points, bands at 169 k-points): 13 s on 16 vCPUs (Intel Xeon).", "Together these used 37 vCPU-minutes."]}}